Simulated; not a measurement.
{"formula": "ScHf", "space_group": "P-6m2", "property": "Bader charges", "method": {"name": "r²SCAN, with Bader's analysis of the density", "program": "our DFT code", "known_error": "In our tests on over 100 crystals, our DFT code's and VASP's mean charges of an element differed by 0.01 e in the median, and by about 0.3 e at most, in perchlorates, where our DFT code's match a calculation with all the electrons."}, "notes": ["A Bader charge is not an oxidation state: in a salt it's usually smaller, and in an alloy it also counts how the atoms share the space.", "Our own script averages the atoms' charges, and gives any maximum of the density on a bond between two like atoms of a non-metal or metalloid to those atoms.", "Electrons between the atoms, as in an electride, count as an atom's unless the density has a maximum there.", "The values leave out spin–orbit coupling."], "caution": "The crystal's structure or ground state is in some doubt; see the notes after the results.", "values": {"mean_charges_e": {"Sc": 1.08, "Hf": -1.08}, "mean_basin_volumes_Å3": {"Sc": 14.5, "Hf": 31.9}}, "structure": {"cell": {"a": 3.24, "c": 5.101}, "sites": [["Sc", "1a", 0, 0, 0], ["Hf", "1d", "1/3", "2/3", 0.5]], "relaxed_in": "r²SCAN", "starting_structure": "a calculated one from the Materials Project"}, "ground_state": {"method": "r²SCAN", "program": "our DFT code", "energy_above_hull_meV_per_atom": 39, "magnetic_order": "ferromagnetic", "kind_of_order_is_decided_in_this_method": false}, "notes_on_the_results": {"notes": ["The remaining notes are on the crystal's structure and ground state.", "The magnetic order is undecided, since the lowest states are too close to rank with confidence. DFT often gives a metal weak moments that the real one lacks, so this one's may not be real."]}, "run_times": {"this_property": ["Our DFT code, r²SCAN single point with Bader charges (2 atoms, 5,200 k-points, spin-polarised): 78 s on 4 vCPUs (Intel Xeon)."]}}